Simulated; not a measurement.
{"material": "amorphous Hf₀.₈La₀.₂O₁.₉ on Si₃Ge", "family": "amorphous insulators on silicon, germanium and other cubic channels", "design": {"channel": "Si3Ge", "host": "Hf", "guest": "La", "share": 0.2, "nitrogen": 0}, "what": "one cell of amorphous Hf₀.₈La₀.₂O₁.₉", "formula": "Hf24La6O57", "method": "Quenched from the melt with the learned potential PET-MAD, which also gave the vibrations, and relaxed with its cell in r²SCAN (our DFT code). The gap with vibrations is from one snapshot, so its difference from the gap at rest is noisy. A gap is at Γ. It passes over one filled level for every 20 anions, and up to as many empty ones that are spread over fewer than ten atoms. The optical permittivity is from r²SCAN in VASP.", "check_against_measurements": {"summary": "This method failed its check, against internal photoemission from one group on 12 channels and photoemission from seven groups on silicon. Between channels, a change in the insulator's conduction edge over the channel's valence edge was 0.68 eV off (root mean square), where 0.5 was allowed and predicting no change gives 0.70. A change of insulator was 0.69 eV off for electrons, against 0.64, and 0.87 for holes, against 0.92. Without silica, both were about twice as far off as predicting no change. Against internal photoemission, the conduction edges of insulators other than silica lay 0.5 eV too low on silicon, on average, and 0.5 eV too high on germanium. Barriers for holes were 0.7 eV too high on average, and Al₂O₃'s and HfO₂'s on silicon 0.9 to 2.3 eV too high. Nine of the alloy channels weren't compared, SiGe among them. The channel's gap, which the barrier for electrons subtracts, is unchecked, as are the density, the permittivity and the bonds.", "properties": {}}, "caveats": ["By our own rule, a cell is partly crystallised if its cations' strongest Bragg peak is over half a perfect crystal's. Glassy ones have 0.15 to 0.4 of it, and some lie between.", "The hybrid's gaps of these glasses can miss those of real films by about 2 eV either way. Silica's is 9.9 eV against a measured 8.9 (Afanas'ev and Stesmans, 2000)."], "quench_ps": 14.1, "partly_crystallised": false, "density_g_cm3": 8.312, "optical_permittivity_zz": 4.049, "gap_ev": {"r2scan": 4.568, "hse06": 5.662, "dielectric_dependent_pbe0": 6.392, "dielectric_dependent_pbe0_with_vibrations": 6.249}, "cations": {"Hf": {"anions_around": 6.25, "median_bond_angstrom": 2.097}, "La": {"anions_around": 7.167, "median_bond_angstrom": 2.507}}, "largest_force_left_ev_angstrom": 0.033, "structure_from_learned_potential": {"lattice_angstrom": [[10.631, 0.0, 0.0], [0.0, 10.631, 0.0], [0.0, 0.0, 10.631]], "sites_fractional": [["O", 0.7078, 0.75, 0.96], ["O", 0.8621, 0.6508, 0.7418], ["Hf", 0.2124, 0.6171, 0.675], ["Hf", 0.0871, 0.2665, 0.5545], ["O", 0.6738, 0.2651, 0.3178], ["La", 0.254, 0.9266, 0.4923], ["Hf", 0.7029, 0.2728, 0.7108], ["O", 0.9586, 0.1503, 0.218], ["O", 0.3973, 0.2115, 0.8757], ["O", 0.0016, 0.3705, 0.0819], ["O", 0.5643, 0.5142, 0.0134], ["O", 0.6057, 0.8123, 0.5024], ["O", 0.7165, 0.7703, 0.2594], ["O", 0.5974, 0.1134, 0.7504], ["O", 0.5131, 0.8839, 0.7674], ["Hf", 0.5065, 0.4934, 0.6495], ["O", 0.5815, 0.3322, 0.5531], ["O", 0.5087, 0.7907, 0.1412], ["Hf", 0.9395, 0.4716, 0.7276], ["La", 0.027, 0.9231, 0.1796], ["La", 0.9254, 0.1973, 0.9512], ["Hf", 0.2194, 0.2142, 0.798], ["O", 0.3922, 0.5821, 0.3152], ["La", 0.1293, 0.5484, 0.0305], ["O", 0.1415, 0.7167, 0.5183], ["O", 0.844, 0.6198, 0.477], ["O", 0.862, 0.9251, 0.0193], ["O", 0.7304, 0.0324, 0.2183], ["Hf", 0.6134, 0.1743, 0.1412], ["Hf", 0.3903, 0.9396, 0.1918], ["O", 0.914, 0.9761, 0.4474], ["Hf", 0.8977, 0.7728, 0.8997], ["O", 0.5622, 0.3751, 0.7906], ["O", 0.3747, 0.5399, 0.7923], ["Hf", 0.4163, 0.3948, 0.9273], ["Hf", 0.5947, 0.9676, 0.6163], ["Hf", 0.018, 0.6209, 0.401], ["O", 0.0187, 0.7378, 0.2659], ["Hf", 0.4587, 0.0356, 0.8674], ["O", 0.4189, 0.3411, 0.3443], ["O", 0.2221, 0.9694, 0.269], ["O", 0.0066, 0.8852, 0.7685], ["O", 0.2631, 0.2842, 0.6209], ["La", 0.4881, 0.7076, 0.9116], ["Hf", 0.2786, 0.4487, 0.4051], ["O", 0.0428, 0.3006, 0.7432], ["O", 0.3435, 0.537, 0.5574], ["O", 0.4412, 0.0494, 0.5266], ["O", 0.0857, 0.8025, 0.9901], ["O", 0.1338, 0.5027, 0.2906], ["Hf", 0.7302, 0.6993, 0.6077], ["O", 0.7441, 0.2643, 0.0528], ["Hf", 0.6935, 0.8716, 0.1088], ["Hf", 0.8234, 0.1125, 0.3623], ["O", 0.075, 0.4757, 0.5551], ["O", 0.261, 0.7759, 0.7543], ["O", 0.296, 0.0307, 0.759], ["O", 0.9208, 0.2638, 0.4351], ["O", 0.8211, 0.3757, 0.8411], ["O", 0.6384, 0.5258, 0.2629], ["O", 0.1137, 0.0908, 0.9118], ["Hf", 0.9239, 0.9959, 0.6395], ["O", 0.8471, 0.1392, 0.7284], ["O", 0.6844, 0.1037, 0.5038], ["O", 0.1675, 0.2841, 0.3794], ["O", 0.0917, 0.5621, 0.8031], ["Hf", 0.1794, 0.912, 0.8641], ["Hf", 0.5539, 0.7137, 0.3417], ["Hf", 0.0158, 0.327, 0.2659], ["O", 0.4091, 0.8402, 0.3547], ["O", 0.6089, 0.573, 0.4938], ["O", 0.0937, 0.0796, 0.5927], ["O", 0.3345, 0.9272, 0.9938], ["O", 0.4751, 0.2985, 0.0954], ["O", 0.2269, 0.3629, 0.9161], ["O", 0.7685, 0.8815, 0.6667], ["Hf", 0.5166, 0.1938, 0.4298], ["Hf", 0.4744, 0.4673, 0.1884], ["O", 0.5669, 0.0192, 0.0329], ["Hf", 0.7388, 0.4435, 0.4185], ["O", 0.8853, 0.4656, 0.2963], ["La", 0.7742, 0.4918, 0.0686], ["O", 0.4778, 0.091, 0.2676], ["O", 0.342, 0.5263, 0.0649], ["O", 0.9235, 0.6173, 0.9952], ["O", 0.802, 0.4076, 0.602], ["O", 0.601, 0.6333, 0.7278]]}, "structure_after_r2scan": {"lattice_angstrom": [[10.91, -0.024, -0.063], [-0.024, 10.584, 0.016], [-0.063, 0.016, 10.431]], "sites_fractional": [["O", 0.7134, 0.7485, 0.9613], ["O", 0.8613, 0.6458, 0.7445], ["Hf", 0.209, 0.6095, 0.6716], ["Hf", 0.0909, 0.2644, 0.5547], ["O", 0.6724, 0.2691, 0.3158], ["La", 0.2674, 0.9247, 0.5196], ["Hf", 0.7008, 0.2725, 0.7103], ["O", 0.9548, 0.1491, 0.2143], ["O", 0.3916, 0.208, 0.8797], ["O", 0.0035, 0.3664, 0.0763], ["O", 0.5627, 0.5181, 0.0083], ["O", 0.6147, 0.8176, 0.5031], ["O", 0.7174, 0.7776, 0.2637], ["O", 0.5974, 0.1143, 0.7582], ["O", 0.5058, 0.8846, 0.7574], ["Hf", 0.5046, 0.496, 0.6467], ["O", 0.579, 0.3377, 0.5514], ["O", 0.5141, 0.794, 0.1444], ["Hf", 0.9397, 0.4675, 0.7239], ["La", 0.0365, 0.9303, 0.1837], ["La", 0.9222, 0.189, 0.9547], ["Hf", 0.2141, 0.2111, 0.8072], ["O", 0.3975, 0.5879, 0.3107], ["La", 0.1318, 0.5461, 0.0307], ["O", 0.1428, 0.7052, 0.5111], ["O", 0.8407, 0.6194, 0.478], ["O", 0.8664, 0.9258, 0.0227], ["O", 0.7285, 0.0376, 0.2168], ["Hf", 0.6132, 0.1736, 0.1354], ["Hf", 0.3908, 0.9384, 0.1988], ["O", 0.8988, 0.9756, 0.4506], ["Hf", 0.8993, 0.771, 0.9028], ["O", 0.5583, 0.3747, 0.7883], ["O", 0.375, 0.5437, 0.7898], ["Hf", 0.4149, 0.3942, 0.9238], ["Hf", 0.6037, 0.9712, 0.6185], ["Hf", 0.0104, 0.6195, 0.3972], ["O", 0.0016, 0.7462, 0.2709], ["Hf", 0.4548, 0.0342, 0.8638], ["O", 0.4166, 0.3441, 0.3404], ["O", 0.2283, 0.9663, 0.2752], ["O", 0.0074, 0.8817, 0.7706], ["O", 0.2586, 0.2756, 0.6297], ["La", 0.4914, 0.709, 0.9141], ["Hf", 0.2805, 0.4588, 0.389], ["O", 0.0405, 0.2944, 0.7476], ["O", 0.3385, 0.5266, 0.5541], ["O", 0.4497, 0.0535, 0.5297], ["O", 0.0907, 0.7981, 0.9951], ["O", 0.1279, 0.5096, 0.2823], ["Hf", 0.7308, 0.6995, 0.6116], ["O", 0.7434, 0.263, 0.0497], ["Hf", 0.6974, 0.8751, 0.1084], ["Hf", 0.8201, 0.1167, 0.364], ["O", 0.0642, 0.471, 0.5597], ["O", 0.2527, 0.7782, 0.7384], ["O", 0.2901, 0.0279, 0.7566], ["O", 0.9291, 0.2574, 0.4355], ["O", 0.8192, 0.3734, 0.8388], ["O", 0.6414, 0.532, 0.2579], ["O", 0.1147, 0.0831, 0.9226], ["Hf", 0.9235, 0.9953, 0.6423], ["O", 0.8434, 0.1358, 0.7298], ["O", 0.6848, 0.1154, 0.5091], ["O", 0.1677, 0.2926, 0.3766], ["O", 0.089, 0.562, 0.8018], ["Hf", 0.1788, 0.9066, 0.8662], ["Hf", 0.5594, 0.7197, 0.3409], ["Hf", 0.0144, 0.3264, 0.2641], ["O", 0.4151, 0.8417, 0.3634], ["O", 0.6086, 0.5765, 0.4926], ["O", 0.09, 0.074, 0.5902], ["O", 0.3382, 0.9204, 0.9924], ["O", 0.4816, 0.3019, 0.0926], ["O", 0.2294, 0.3655, 0.9167], ["O", 0.7702, 0.8806, 0.6772], ["Hf", 0.5179, 0.1986, 0.4277], ["Hf", 0.4807, 0.4708, 0.1859], ["O", 0.5693, 0.0183, 0.0257], ["Hf", 0.7367, 0.4489, 0.4153], ["O", 0.8849, 0.4624, 0.2958], ["La", 0.773, 0.4902, 0.057], ["O", 0.4799, 0.0928, 0.2644], ["O", 0.3454, 0.5259, 0.0645], ["O", 0.9272, 0.6155, 0.9996], ["O", 0.8007, 0.4018, 0.5973], ["O", 0.6013, 0.6334, 0.7289]]}, "run_times": ["r²SCAN and HSE06 on the channel's crystal in our DFT code (8 atoms): 120 s on 16 vCPUs (Intel Xeon).", "melt, quench and vibrations of the glass with PET-MAD, 6 runs (87 atoms): 775 to 842 s each on 4 vCPUs (Intel Xeon).", "r²SCAN relaxation of the glass in our DFT code, 6 runs (87 atoms): 113 to 552 s each on 16 vCPUs (AMD EPYC, Intel Xeon).", "levels of the glass in our DFT code, once with HSE06 and twice with dielectric-dependent PBE0, 6 runs (87 atoms): 281 to 565 s each on 16 vCPUs (AMD EPYC).", "melt and quench of the insulator on the channel with PET-MAD, 10 runs (220 atoms): 665 to 1,392 s each on 16 vCPUs (AMD EPYC, Intel Xeon).", "r²SCAN relaxation of the stack in our DFT code, 10 runs (220 atoms): 301 to 466 s each on 16 vCPUs (AMD EPYC, Intel Xeon)."]}